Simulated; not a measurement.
{"formula": "VAu2", "space_group": "Immm", "property": "relaxed structure and ground state", "method": {"name": "vdW-DF3-opt2", "program": "VASP 6.6.1", "in_general": "The crystal is relaxed with density functional theory in VASP, a plane-wave PAW code, using vdW-DF3-opt2, a nonlocal van der Waals functional, with spin. DFT starts from a learned potential's guess (PET-MAD or PET-OMat) where that lies near the starting structure, and from the starting structure too where the guess goes far. A few collinear magnetic orders are tried wherever a moment survives, and the relaxation keeps the starting symmetry unless such an order lowers it. All this is at 0 K, for perfectly ordered crystals, without zero-point energy, spin–orbit coupling or a Hubbard U. VASP gives the energies, forces and stresses, and our own optimiser moves the atoms and the cell, with the stress corrected for the finite cutoff.", "caveats": ["This functional's exchange is a GGA's, which makes a magnetic insulator's gap far too narrow, or closes it. In our test rev-vdW-DF2 gave NiCl₂ 1.0 eV, where HSE06 gave 4.2.", "It is sometimes given in Amm2, a subgroup of this structure's Cmcm."]}, "notes": ["This functional's exchange is a GGA's, which makes a magnetic insulator's gap far too narrow, or closes it. In our test rev-vdW-DF2 gave NiCl₂ 1.0 eV, where HSE06 gave 4.2."], "caution": "Some of these results are doubtful; see the notes after them.", "structure": {"cell": {"a": 3.073, "b": 3.757, "c": 8.462}, "sites": [["V", "2a", 0, 0, 0], ["Au", "4i", 0, 0, 0.3364]], "relaxed_in": "vdW-DF3-opt2", "starting_structure": "a measured one from the Crystallography Open Database", "before_relaxation": {"space_group": "Cmcm", "cell": {"a": 8.482, "b": 4.81, "c": 4.684}, "sites": [["V", "4c", 0, 0.22, 0.25], ["Au", "8g", 0.17, 0.72, 0.25]]}}, "values": {"volume_Å3_per_atom": 16.29, "density_g_per_cm3": 15.12, "formation_energy_eV_per_atom": -0.036, "band_gap_eV": 0.0, "magnetic_order": "antiferromagnetic", "net_spin_moment_μB_per_formula_unit": 0.0, "largest_atomic_spin_moment_μB": 1.82}, "measured": ["The calculation began from the structure of COD 1510476 (Zeitschrift für Metallkunde 53, 433, 1962)."], "notes_on_the_results": {"notes": ["Relaxed VAu₂: space group Immm, 3 atoms in the primitive cell, 16.29 Å³ per atom, 15.12 g/cm³", "The crystal began in space group Cmcm with 6 atoms in the primitive cell, and ended within 0.03 Å of this higher symmetry.", "Neighbours: V has 10 Au (8 at 2.79 and 2 at 2.85 Å) and 2 V at 3.07 Å [cuboctahedron]. Au has 7 Au (1 at 2.77, 4 at 2.83 and 2 at 3.07 Å) and 5 V (4 at 2.79 and 1 at 2.85 Å) [cuboctahedron].", "DFT ends in this structure both from the starting structure and from a learned potential's guess.", "Formation energy: −0.036 eV per atom, from bcc V (space group Im-3m) and fcc Au (space group Fm-3m).", "Magnetism: antiferromagnetic, with no net moment. Spins are opposed in all of the V–V pairs at 3.07 Å and in none at 3.76 Å. The spins form alternating (1 0 −1) layers, 2.9 Å apart. The moments within atomic spheres, whose radii are about 0.4 of each atom's shortest bond and so grow with it, are V ±1.82 μB.", "This is the lowest state found from 18 collinear starts. On one structure from earlier in the search, far from the final one, rougher runs with fewer k-points give the states these energies in meV per V, by the share of V–V pairs that are opposed: this order (half at 3.43 Å, all at 4.85 Å and half at 4.88 Å), −88; none at 3.43 Å, none at 4.85 Å and all at 4.88 Å, −86; half at 3.43 Å, half at 4.85 Å and 3/4 at 4.88 Å, −71; half at 3.43 Å, half at 4.85 Å and 1/4 at 4.88 Å, −60; parallel, 0; all at 3.43 Å, none at 4.85 Å and half at 4.88 Å, +2.0. With each relaxed and with the full k-points, this state lies 107 meV per V below parallel spins.", "By our own fit to the orders' energies, the couplings compete. So a non-collinear order, which this search leaves out, may be lower.", "Band gap (vdW-DF3-opt2): none, so it is a metal. The density of states at the Fermi level, averaged over about 0.1 eV, is 0.82 per eV per atom."], "on_the_method": {"caveats": ["By our own fit to the orders' energies, the couplings compete. So a non-collinear order, which this search leaves out, may be lower."]}}, "run_times": {"this_calculation": ["VASP, vdW-DF3-opt2 single point, 27 runs: from 53 s (6 atoms, 240 k-points, light settings) to 10 min (12 atoms, 128 k-points, spin-polarised, light settings) on 16 vCPUs, summing to 1.8 h.", "VASP, vdW-DF3-opt2 single point (24 atoms, 84 k-points, spin-polarised, light settings): 17 min on 32 vCPUs (Intel Xeon).", "The learned potential PET-OMat, finite-difference Hessian to precondition DFT's relaxation, 6 runs: from 7 s (6 atoms) to 10 s (12 atoms) on 4 vCPUs, summing to 50 s.", "VASP, vdW-DF3-opt2 relaxation, 6 runs (spin-polarised): from 4.2 min (6 atoms, 200 k-points, 3 steps) to 73 min (12 atoms, 96 k-points, 11 steps) on 16 vCPUs, summing to 3.1 h.", "VASP, vdW-DF3-opt2 single point with band energies (6 atoms, 512 k-points, bands at 654 k-points, spin-polarised): 18 min on 16 vCPUs (AMD EPYC).", "Together these used 92 vCPU-hours."]}}